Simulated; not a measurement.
{"formula": "MgH2", "space_group": "P4_2/mnm", "property": "Bader charges", "method": {"name": "r²SCAN, with Bader's analysis of the density", "program": "our DFT code", "known_error": "In our tests on over 100 crystals, our DFT code's and VASP's mean charges of an element differed by 0.01 e in the median, and by about 0.3 e at most, in perchlorates, where our DFT code's match a calculation with all the electrons."}, "notes": ["A Bader charge is not an oxidation state: in a salt it's usually smaller, and in an alloy it also counts how the atoms share the space.", "Our own script averages the atoms' charges, and gives any maximum of the density on a bond between two like atoms of a non-metal or metalloid to those atoms.", "The remaining notes are on the crystal's structure and ground state.", "The gap in r²SCAN is typically 20 to 30% too narrow, by our tests."], "values": {"mean_charges_e": {"Mg": 1.68, "H": -0.84}, "mean_basin_volumes_Å3": {"Mg": 5.8, "H": 12.2}}, "structure": {"cell": {"a": 4.485, "c": 2.996}, "sites": [["Mg", "2a", 0, 0, 0], ["H", "4f", 0.3047, 0.3047, 0]], "relaxed_in": "r²SCAN", "starting_structure": "a measured one from the Crystallography Open Database"}, "ground_state": {"method": "r²SCAN", "program": "our DFT code", "energy_above_hull_meV_per_atom": 0, "magnetic_order": "none"}, "run_times": {"this_property": ["Our DFT code, r²SCAN single point with Bader charges (6 atoms, 576 k-points): 3 s on 4 vCPUs (AMD EPYC)."]}}